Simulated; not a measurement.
{"material": "AgMg(110) on MgSiN₂(100) (β-NaFeO₂ structure)", "family": "metal films on covalent crystals", "design": {"metal": "AgMg(110)", "substrate": "MgSiN2(100)"}, "interface": "AgMg(110) on MgSiN₂(100) (β-NaFeO₂ structure)", "metal_structure": "caesium chloride", "model": "A clean film on a clean face, at 0 K. It is strained to a common cell with at least six of its atoms to a layer, and never to a smaller one or a multiple of that, even where the two lattices match, so it usually meets the face at many different sites. The work of adhesion is the work to part them, or twice the metal's surface energy if that is less. The contact angle follows from it by the Young–Dupré equation.", "method": "r²SCAN+rVV10 with PAW at 450 eV, in the DFT code. The learned potential PET-MAD searched for the face's reconstruction and the film's placing, and DFT relaxed the lowest that it found, with the ceramic's lower half held and the film's outer layers rigid. There is no dipole correction. Each material's crystal and surface energy, and an insulator's band edges, were calculated once beforehand, and aren't among this design's timed runs.", "check_against_measurements": {"summary": "This method failed its check. The work of adhesion was compared with published wetting, mostly read at second hand. Nearly all is of liquid drops, whose works were divided by 0.78, the median ratio of the liquids' measured tensions to the calculated surface energies. On 27 pairs, changes were 0.65 J/m² off, where 0.45 was allowed and predicting none gives 0.61, and the values were 0.7 J/m² too high on average, perhaps because the measured faces were oxidised. Changes of metal on one crystal were 0.44 off, against 0.70, and changes of crystal 0.92, against 0.36. The angle was not scored, and the height and the barrier are unchecked. Only six of the listed crystals were compared, and no film of Sb, Bi or a compound.", "properties": {}}, "warnings": ["The film is perfectly ordered, and none of its elements is let gather at a face. Its contact angle is only formal."], "caution": "Some of these results are doubtful; see the notes after them.", "work_of_adhesion_J_per_m2": 1.79, "work_to_part_J_per_m2": 1.79, "work_to_part_before_sides_relax_J_per_m2": 2.82, "work_to_part_by_PET_MAD_J_per_m2": 1.59, "given_back_as_sides_relax_J_per_m2": {"film": 0.4, "ceramic": 0.62}, "contact_angle_degrees": 50, "metal_surface_energy_J_per_m2": 1.09, "ceramic_surface_energy_mean_of_both_faces_J_per_m2": 2.28, "first_layer_above_highest_ceramic_atom_angstrom": 2.11, "first_layer_to_nearest_ceramic_atom": {"Ag–N": {"least_angstrom": 3.21, "mean_angstrom": 3.39, "film_atoms": 8, "film_atoms_near_the_least": 7, "near_means_within_angstrom": 0.35}, "Ag–Mg": {"least_angstrom": 2.81, "mean_angstrom": 3.03, "film_atoms": 8, "film_atoms_near_the_least": 6, "near_means_within_angstrom": 0.35}, "Ag–Si": {"least_angstrom": 2.59, "mean_angstrom": 3.05, "film_atoms": 8, "film_atoms_near_the_least": 4, "near_means_within_angstrom": 0.35}, "Mg–N": {"least_angstrom": 2.01, "mean_angstrom": 2.06, "film_atoms": 8, "film_atoms_near_the_least": 8, "near_means_within_angstrom": 0.35}, "Mg–Mg": {"least_angstrom": 2.89, "mean_angstrom": 3.2, "film_atoms": 8, "film_atoms_near_the_least": 4, "near_means_within_angstrom": 0.35}, "Mg–Si": {"least_angstrom": 2.91, "mean_angstrom": 3.18, "film_atoms": 8, "film_atoms_near_the_least": 4, "near_means_within_angstrom": 0.35}}, "in_the_top_angstrom_of_a_cell_of_the_bare_face": "3 N, 2 Mg and 2 Si", "area_angstrom2": 128.3, "film_principal_strains": [0.0516, -0.0021], "angle_as_laid_between_film_shortest_in_plane_bond_and_face_shortest_repeat_degrees": 16.0, "k_mesh": [3, 2, 1], "electron_barrier_with_HSE06_edges_eV": 3.32, "ceramic_HSE06_gap_on_its_mesh_eV": 5.58, "barrier_range_over_the_middle_atoms_eV": 0.56, "barrier_definition": "The bulk's HSE06 conduction edge, lined up on the electrostatic potential at the slab's middle atoms, less the slab's r²SCAN+rVV10 Fermi level. The range is the span of those atoms' line-ups. That span is between single sites of a thin, relaxed slab, and isn't the mean's error. In 173 test designs the innermost atoms alone moved the mean by at most about 0.25 eV.", "bulk_HSE06_and_r2SCAN_edges_seconds_on_16_CPUs": 57, "crystals": ["MgSiN₂ is indexed in Pna21, with a = 5.263 Å, b = 6.444 Å, c = 4.979 Å, as DFT relaxed it. It started from the Materials Project's entry mp-3677, which PET-MAD relaxed first.", "AgMg is indexed in Pm-3m, with a = 3.288 Å, as DFT relaxed it. It started from the Crystallography Open Database's entry 1509456, which PET-MAD relaxed first."], "structure_relaxed_by_PET_MAD": {"cell_angstrom": [[0.0, -9.957, 0.0], [12.888, -4.979, 0.0], [0.0, 0.0, 29.179]], "elements": ["N", "N", "N", "N", "Mg", "Mg", "Mg", "Mg", "Si", "Si", "Si", "Si", "N", "N", "N", "N", "N", "N", "N", "N", "Si", "Si", "Si", "Si", "Mg", "Mg", "Mg", "Mg", "N", "N", "N", "N", "N", "N", "N", "N", "Mg", "Mg", "Mg", "Mg", "Si", "Si", "Si", "Si", "N", "N", "N", "N", "N", "N", "N", "N", "Si", "Si", "Si", "Si", "Mg", "Mg", "Mg", "Mg", "N", "N", "N", "N", "N", "N", "N", "N", "Mg", "Mg", "Mg", "Mg", "Si", "Si", "Si", "Si", "N", "N", "N", "N", "N", "N", "N", "N", "Si", "Si", "Si", "Si", "Mg", "Mg", "Mg", "Mg", "N", "N", "N", "N", "N", "N", "N", "N", "Mg", "Mg", "Mg", "Mg", "Si", "Si", "Si", "Si", "N", "N", "N", "N", "N", "N", "N", "N", "Si", "Si", "Si", "Si", "Mg", "Mg", "Mg", "Mg", "N", "N", "N", "N", "Mg", "Mg", "Mg", "Mg", "Mg", "Mg", "Mg", "Mg", "Ag", "Ag", "Ag", "Ag", "Ag", "Ag", "Ag", "Ag", "Mg", "Mg", "Mg", "Mg", "Mg", "Mg", "Mg", "Mg", "Ag", "Ag", "Ag", "Ag", "Ag", "Ag", "Ag", "Ag", "Mg", "Mg", "Mg", "Mg", "Mg", "Mg", "Mg", "Mg", "Ag", "Ag", "Ag", "Ag", "Ag", "Ag", "Ag", "Ag", "Mg", "Mg", "Mg", "Mg", "Mg", "Mg", "Mg", "Mg", "Ag", "Ag", "Ag", "Ag", "Ag", "Ag", "Ag", "Ag"], "positions_angstrom": [[0.945, -5.445, 5.5], [0.945, -0.466, 5.5], [7.389, -5.445, 5.5], [7.389, -10.423, 5.5], [0.818, -7.455, 5.537], [0.818, -2.476, 5.537], [7.262, -7.455, 5.537], [7.262, -12.433, 5.537], [3.963, -7.356, 6.056], [3.963, -2.378, 6.056], [10.407, -7.356, 6.056], [10.407, -12.335, 6.056], [3.836, -5.739, 5.852], [3.836, -10.718, 5.852], [10.28, -5.739, 5.852], [10.28, -10.718, 5.852], [2.577, -8.244, 6.28], [2.577, -3.265, 6.28], [9.021, -8.244, 6.28], [9.021, -13.222, 6.28], [2.32, -10.002, 6.349], [2.32, -5.024, 6.349], [8.764, -10.002, 6.349], [8.764, -5.024, 6.349], [5.672, -5.037, 6.391], [5.672, -10.016, 6.391], [12.116, -5.037, 6.391], [12.116, -10.016, 6.391], [5.459, -7.933, 6.592], [5.459, -2.954, 6.592], [11.903, -7.933, 6.592], [11.903, -12.912, 6.592], [2.233, -5.403, 8.116], [2.233, -10.381, 8.116], [8.677, -5.403, 8.116], [8.677, -10.381, 8.116], [2.381, -7.519, 8.281], [2.381, -2.541, 8.281], [8.825, -7.519, 8.281], [8.825, -12.498, 8.281], [5.648, -7.452, 8.318], [5.648, -2.474, 8.318], [12.092, -7.452, 8.318], [12.092, -12.431, 8.318], [5.823, -5.734, 8.411], [5.823, -10.713, 8.411], [12.267, -5.734, 8.411], [12.267, -10.713, 8.411], [0.603, -8.23, 8.925], [0.603, -3.252, 8.925], [7.047, -8.23, 8.925], [7.047, -3.252, 8.925], [0.808, -9.957, 9.025], [0.808, -4.978, 9.025], [7.252, -9.957, 9.025], [7.252, -4.978, 9.025], [4.013, -5.038, 9.099], [4.013, -10.017, 9.099], [10.458, -5.038, 9.099], [10.458, -10.017, 9.099], [4.224, -7.914, 9.228], [4.224, -2.935, 9.228], [10.668, -7.914, 9.228], [10.668, -12.893, 9.228], [0.986, -5.414, 10.726], [0.988, -0.441, 10.723], [7.421, -5.414, 10.726], [7.426, -10.394, 10.73], [0.781, -7.518, 10.866], [0.775, -2.548, 10.866], [7.209, -7.518, 10.863], [7.215, -12.502, 10.866], [4.032, -7.466, 10.938], [4.032, -2.488, 10.938], [10.46, -7.46, 10.926], [10.466, -12.441, 10.93], [3.838, -5.739, 11.047], [3.841, -10.716, 11.052], [10.272, -5.733, 11.04], [10.27, -10.714, 11.043], [2.599, -8.227, 11.547], [2.598, -3.245, 11.552], [9.028, -8.218, 11.544], [9.034, -13.197, 11.552], [2.405, -9.955, 11.646], [2.408, -4.972, 11.643], [8.845, -9.945, 11.649], [8.841, -4.969, 11.642], [5.64, -5.053, 11.786], [5.647, -10.021, 11.772], [12.082, -5.029, 11.733], [12.077, -10.027, 11.748], [5.444, -7.897, 11.91], [5.446, -2.927, 11.898], [11.873, -7.906, 11.872], [11.888, -12.875, 11.87], [2.2, -5.428, 13.337], [2.195, -10.415, 13.342], [8.626, -5.435, 13.327], [8.657, -10.374, 13.358], [2.427, -7.539, 13.503], [2.394, -2.561, 13.516], [8.82, -7.534, 13.496], [8.856, -12.497, 13.513], [5.547, -7.501, 13.641], [5.57, -2.51, 13.615], [11.995, -7.467, 13.57], [11.998, -12.475, 13.587], [5.79, -5.758, 13.787], [5.835, -10.731, 13.747], [12.254, -5.737, 13.695], [12.231, -10.734, 13.722], [0.589, -8.225, 14.217], [0.55, -3.267, 14.205], [7.012, -8.223, 14.309], [7.021, -3.26, 14.263], [0.798, -9.95, 14.273], [0.788, -4.987, 14.256], [7.261, -9.944, 14.321], [7.255, -4.986, 14.298], [3.954, -5.017, 14.461], [3.986, -10.077, 14.418], [10.411, -5.063, 14.407], [10.44, -9.958, 14.454], [4.15, -7.978, 14.523], [4.157, -2.93, 14.503], [10.592, -7.852, 14.491], [10.607, -12.948, 14.47], [13.25, -17.856, 16.23], [13.495, -12.713, 16.229], [22.985, -22.502, 16.421], [19.986, -17.781, 16.298], [16.74, -17.632, 16.489], [16.613, -22.999, 16.51], [23.217, -17.757, 16.454], [19.759, -12.624, 16.352], [17.358, -20.448, 17.192], [14.969, -15.434, 16.67], [14.617, -20.217, 16.69], [21.203, -20.229, 16.687], [21.437, -15.344, 16.648], [18.636, -15.287, 17.034], [12.258, -15.24, 16.831], [24.454, -15.236, 17.142], [15.556, -21.376, 19.12], [13.926, -16.853, 19.049], [12.216, -12.535, 19.03], [20.369, -24.41, 19.127], [19.021, -20.029, 19.106], [16.92, -15.637, 19.036], [23.681, -23.317, 19.151], [21.879, -18.83, 19.071], [16.284, -18.577, 19.104], [14.585, -14.0, 19.04], [13.304, -19.63, 19.168], [21.33, -21.779, 18.991], [19.424, -17.207, 19.032], [18.091, -22.8, 18.869], [24.224, -20.422, 19.279], [22.648, -26.1, 19.101], [14.705, -19.129, 21.354], [13.094, -14.772, 21.354], [24.371, -25.352, 21.354], [19.538, -22.24, 21.354], [17.927, -17.884, 21.354], [16.316, -23.485, 21.354], [22.76, -20.996, 21.354], [21.149, -16.639, 21.354], [17.122, -20.685, 21.354], [15.511, -16.328, 21.354], [13.9, -21.929, 21.354], [21.955, -23.796, 21.354], [20.344, -19.44, 21.354], [18.733, -15.084, 21.354], [12.289, -17.573, 21.354], [23.566, -18.195, 21.354], [15.511, -21.307, 23.679], [13.9, -16.951, 23.679], [12.289, -12.594, 23.679], [20.344, -24.419, 23.679], [18.733, -20.062, 23.679], [17.122, -15.706, 23.679], [23.566, -23.174, 23.679], [21.955, -18.818, 23.679], [16.316, -18.506, 23.679], [14.705, -14.15, 23.679], [13.094, -19.751, 23.679], [21.149, -21.618, 23.679], [19.538, -17.262, 23.679], [17.927, -22.863, 23.679], [24.371, -20.373, 23.679], [22.76, -25.974, 23.679]]}, "structure_relaxed_by_DFT": {"cell_angstrom": [[0.0, -9.957, 0.0], [12.888, -4.979, 0.0], [0.0, 0.0, 29.179]], "elements": ["N", "N", "N", "N", "Mg", "Mg", "Mg", "Mg", "Si", "Si", "Si", "Si", "N", "N", "N", "N", "N", "N", "N", "N", "Si", "Si", "Si", "Si", "Mg", "Mg", "Mg", "Mg", "N", "N", "N", "N", "N", "N", "N", "N", "Mg", "Mg", "Mg", "Mg", "Si", "Si", "Si", "Si", "N", "N", "N", "N", "N", "N", "N", "N", "Si", "Si", "Si", "Si", "Mg", "Mg", "Mg", "Mg", "N", "N", "N", "N", "N", "N", "N", "N", "Mg", "Mg", "Mg", "Mg", "Si", "Si", "Si", "Si", "N", "N", "N", "N", "N", "N", "N", "N", "Si", "Si", "Si", "Si", "Mg", "Mg", "Mg", "Mg", "N", "N", "N", "N", "N", "N", "N", "N", "Mg", "Mg", "Mg", "Mg", "Si", "Si", "Si", "Si", "N", "N", "N", "N", "N", "N", "N", "N", "Si", "Si", "Si", "Si", "Mg", "Mg", "Mg", "Mg", "N", "N", "N", "N", "Mg", "Mg", "Mg", "Mg", "Mg", "Mg", "Mg", "Mg", "Ag", "Ag", "Ag", "Ag", "Ag", "Ag", "Ag", "Ag", "Mg", "Mg", "Mg", "Mg", "Mg", "Mg", "Mg", "Mg", "Ag", "Ag", "Ag", "Ag", "Ag", "Ag", "Ag", "Ag", "Mg", "Mg", "Mg", "Mg", "Mg", "Mg", "Mg", "Mg", "Ag", "Ag", "Ag", "Ag", "Ag", "Ag", "Ag", "Ag", "Mg", "Mg", "Mg", "Mg", "Mg", "Mg", "Mg", "Mg", "Ag", "Ag", "Ag", "Ag", "Ag", "Ag", "Ag", "Ag"], "positions_angstrom": [[0.945, -5.445, 5.5], [0.945, -0.466, 5.5], [7.389, -5.445, 5.5], [7.389, -10.423, 5.5], [0.818, -7.455, 5.537], [0.818, -2.476, 5.537], [7.262, -7.455, 5.537], [7.262, -12.433, 5.537], [3.963, -7.356, 6.056], [3.963, -2.378, 6.056], [10.407, -7.356, 6.056], [10.407, -12.335, 6.056], [3.836, -5.739, 5.852], [3.836, -10.718, 5.852], [10.28, -5.739, 5.852], [10.28, -10.718, 5.852], [2.577, -8.244, 6.28], [2.577, -3.265, 6.28], [9.021, -8.244, 6.28], [9.021, -13.222, 6.28], [2.32, -10.002, 6.349], [2.32, -5.024, 6.349], [8.764, -10.002, 6.349], [8.764, -5.024, 6.349], [5.672, -5.037, 6.391], [5.672, -10.016, 6.391], [12.116, -5.037, 6.391], [12.116, -10.016, 6.391], [5.459, -7.933, 6.592], [5.459, -2.954, 6.592], [11.903, -7.933, 6.592], [11.903, -12.912, 6.592], [2.233, -5.403, 8.116], [2.233, -10.381, 8.116], [8.677, -5.403, 8.116], [8.677, -10.381, 8.116], [2.381, -7.519, 8.281], [2.381, -2.541, 8.281], [8.825, -7.519, 8.281], [8.825, -12.498, 8.281], [5.648, -7.452, 8.318], [5.648, -2.474, 8.318], [12.092, -7.452, 8.318], [12.092, -12.431, 8.318], [5.823, -5.734, 8.411], [5.823, -10.713, 8.411], [12.267, -5.734, 8.411], [12.267, -10.713, 8.411], [0.603, -8.23, 8.925], [0.603, -3.252, 8.925], [7.047, -8.23, 8.925], [7.047, -3.252, 8.925], [0.808, -9.957, 9.025], [0.808, -4.978, 9.025], [7.252, -9.957, 9.025], [7.252, -4.978, 9.025], [4.013, -5.038, 9.099], [4.013, -10.017, 9.099], [10.458, -5.038, 9.099], [10.458, -10.017, 9.099], [4.224, -7.914, 9.228], [4.224, -2.935, 9.228], [10.668, -7.914, 9.228], [10.668, -12.893, 9.228], [0.992, -5.417, 10.723], [0.994, -0.444, 10.717], [7.424, -5.418, 10.72], [7.43, -10.399, 10.726], [0.789, -7.515, 10.861], [0.781, -2.545, 10.862], [7.217, -7.515, 10.86], [7.219, -12.502, 10.861], [4.038, -7.465, 10.935], [4.038, -2.49, 10.936], [10.464, -7.46, 10.922], [10.471, -12.438, 10.927], [3.843, -5.737, 11.043], [3.849, -10.716, 11.047], [10.276, -5.731, 11.034], [10.274, -10.71, 11.038], [2.604, -8.226, 11.542], [2.602, -3.244, 11.546], [9.032, -8.216, 11.54], [9.038, -13.196, 11.543], [2.412, -9.956, 11.642], [2.413, -4.974, 11.645], [8.849, -9.946, 11.647], [8.844, -4.97, 11.636], [5.646, -5.057, 11.79], [5.654, -10.014, 11.769], [12.088, -5.02, 11.723], [12.083, -10.025, 11.75], [5.452, -7.898, 11.897], [5.453, -2.938, 11.889], [11.879, -7.912, 11.854], [11.898, -12.873, 11.857], [2.21, -5.433, 13.33], [2.199, -10.42, 13.321], [8.628, -5.441, 13.306], [8.66, -10.38, 13.345], [2.428, -7.539, 13.503], [2.393, -2.558, 13.507], [8.816, -7.531, 13.498], [8.848, -12.496, 13.507], [5.554, -7.51, 13.633], [5.583, -2.514, 13.606], [12.006, -7.463, 13.549], [12.008, -12.471, 13.579], [5.796, -5.764, 13.779], [5.851, -10.737, 13.722], [12.268, -5.733, 13.662], [12.242, -10.731, 13.713], [0.592, -8.223, 14.225], [0.555, -3.259, 14.192], [7.014, -8.229, 14.31], [7.024, -3.27, 14.271], [0.811, -9.954, 14.268], [0.805, -4.985, 14.269], [7.273, -9.953, 14.327], [7.272, -5.0, 14.306], [3.959, -5.014, 14.455], [3.989, -10.109, 14.394], [10.416, -5.068, 14.373], [10.44, -9.96, 14.438], [4.153, -8.003, 14.5], [4.159, -2.909, 14.49], [10.601, -7.839, 14.474], [10.605, -12.946, 14.439], [13.228, -17.806, 16.206], [13.524, -12.683, 16.236], [23.004, -22.45, 16.409], [19.999, -17.774, 16.305], [16.743, -17.625, 16.482], [16.65, -23.071, 16.497], [23.231, -17.76, 16.425], [19.765, -12.61, 16.344], [17.262, -20.484, 17.188], [14.935, -15.443, 16.664], [14.554, -20.157, 16.704], [21.192, -20.237, 16.689], [21.486, -15.317, 16.645], [18.695, -15.266, 16.999], [12.24, -15.143, 16.827], [24.447, -15.262, 17.114], [15.517, -21.412, 19.084], [13.916, -16.888, 19.01], [12.203, -12.59, 18.988], [20.36, -24.418, 19.1], [19.061, -20.021, 18.997], [16.923, -15.631, 18.97], [23.675, -23.334, 19.106], [21.9, -18.827, 19.024], [16.274, -18.582, 19.067], [14.575, -14.04, 19.049], [13.264, -19.691, 19.172], [21.338, -21.786, 18.991], [19.413, -17.198, 19.011], [18.104, -22.777, 18.866], [24.225, -20.468, 19.24], [22.661, -26.093, 19.083], [14.701, -19.136, 21.296], [13.09, -14.779, 21.296], [24.367, -25.359, 21.296], [19.534, -22.247, 21.296], [17.923, -17.891, 21.296], [16.312, -23.492, 21.296], [22.756, -21.003, 21.296], [21.145, -16.646, 21.296], [17.117, -20.692, 21.296], [15.506, -16.335, 21.296], [13.895, -21.936, 21.296], [21.95, -23.803, 21.296], [20.339, -19.447, 21.296], [18.728, -15.09, 21.296], [12.284, -17.58, 21.296], [23.561, -18.202, 21.296], [15.506, -21.314, 23.621], [13.895, -16.958, 23.621], [12.284, -12.601, 23.621], [20.339, -24.426, 23.621], [18.728, -20.069, 23.621], [17.117, -15.713, 23.621], [23.561, -23.181, 23.621], [21.95, -18.824, 23.621], [16.312, -18.513, 23.621], [14.701, -14.157, 23.621], [13.09, -19.758, 23.621], [21.145, -21.625, 23.621], [19.534, -17.269, 23.621], [17.923, -22.87, 23.621], [24.367, -20.38, 23.621], [22.756, -25.981, 23.621]]}, "notes_on_the_results": {"warnings": ["The first layer's atoms have moved sideways against one another by 1.7 Å in rms, so that layer has turned or rearranged under the rest of the film, and the results are for that structure. In PET-MAD this placing takes 1.59 J/m² to part, against a median of 1.49 for all 16.", "Relaxed from where they part, the two sides would give 1.95 J/m². The work to part is less, since a side lies lower when it's relaxed as it was first made."]}, "run_times": ["search of a film's placings with PET-MAD (192 atoms): 313 s on 16 vCPUs (AMD EPYC).", "r²SCAN+rVV10 relaxation of a slab, 6 runs (64 to 192 atoms): 93 to 843 s each on 16 vCPUs (AMD EPYC, Intel Xeon).", "r²SCAN+rVV10 levels of a slab (192 atoms): 207 s on 16 vCPUs (Intel Xeon)."]}